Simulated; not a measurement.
{"formula": "PrSiP3", "space_group": "Pna2_1", "property": "effective masses", "method": {"name": "r²SCAN without spin–orbit coupling or phonons, as the bare bands' conductivity masses, averaged over each edge's carriers at 300 K", "program": "Our DFT code and BoltzTraP2 26.3.1"}, "notes": ["A carrier's mass is the harmonic mean over directions.", "The distance to the next band is the least at one k-point, among the states within 0.1 eV of the edge.", "Real 4f levels, which are left out, can lie within the gap, and then take the place of a band edge.", "Coordinates of k are in the reciprocal axes of the conventional cell.", "The remaining notes are on the crystal's structure and ground state.", "Pr is calculated as trivalent, with its 4f electrons held in the core, so their moment and levels are left out. Its PAW file is pslibrary's, regenerated with an added f projector that was set by agreement with VASP."], "caution": "Some of these results are doubtful; see the notes after them.", "values": {"electron_mass_mₑ": 0.62, "electron_masses_by_direction_mₑ": {"along a": 0.3, "along c": 0.73, "along b": 6.0}, "electron_density_of_states_mass_mₑ": 1.2, "effective_density_of_conduction_states_at_300_K_per_cm3": 3.1e+19, "conduction_bottom_at": "near k = (0.48, 0, 0)", "distance_to_the_next_conduction_band_eV": 0.0, "hole_mass_mₑ": 0.62, "hole_masses_by_direction_mₑ": {"along a": 0.37, "along c": 0.79, "along b": 1.2}, "hole_density_of_states_mass_mₑ": 1.3, "effective_density_of_valence_states_at_300_K_per_cm3": 3.9e+19, "valence_top_at": "near k = (0, 0, 0.17)", "distance_to_the_next_valence_band_eV": 0.0}, "structure": {"cell": {"a": 5.904, "b": 25.523, "c": 5.738}, "sites": [["Pr", "4a", 0.025, 0.0984, 0], ["Pr", "4a", 0.026, 0.4098, 0.4993], ["Si", "4a", 0.055, 0.7062, 0.4213], ["Si", "4a", 0.1155, 0.2092, 0.4235], ["P", "4a", 0.0187, 0.1281, 0.5025], ["P", "4a", 0.0227, 0.7118, 0.032], ["P", "4a", 0.029, 0.3754, 0.0022], ["P", "4a", 0.0867, 0.2162, 0.0339], ["P", "4a", 0.1836, 0.9977, 0.2979], ["P", "4a", 0.1853, 0.9978, 0.6957]], "relaxed_in": "r²SCAN", "starting_structure": "a calculated one from the Materials Project"}, "ground_state": {"method": "r²SCAN", "program": "our DFT code", "energy_above_hull_meV_per_atom": 0, "magnetic_order_without_4f_moments": "none"}, "notes_on_the_results": {"notes": ["The gap of these bands, 0.49 eV, is well under HSE06's, 0.86, so their edges may be other states than the real ones, or have other shapes.", "The remaining notes are on the crystal's structure and ground state.", "Learned potentials relaxed some other structures of this formula and put them higher, and DFT didn't calculate them, so one may still be lower.", "In r²SCAN, a gap as narrow as this crystal's is often half the real one, or less."], "on_the_method": {"known_error": "These bands' gap is far from HSE06's, which our tests don't cover, and a light band's mass can then be off by a factor of two or more."}}, "run_times": {"this_property": ["Our DFT code, r²SCAN single point with band energies, 7 runs (40 atoms, 30 k-points): from 20 s (bands at 1 k-point) to 6.6 min (bands at 320 k-points) on 16 vCPUs (AMD EPYC), summing to 25 min.", "BoltzTraP2, band interpolation and Boltzmann transport (40 atoms, 10 bands, 613 irreducible k-points): 7 s on 4 vCPUs (AMD EPYC).", "Together these used 6.6 vCPU-hours."]}}